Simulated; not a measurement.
{"material": "amorphous SiO₂/largely crystalline HfO₂ with an oxide layer of 75% C and 25% Ag", "family": "dipole layers between amorphous silica and largely crystalline hafnia", "design": {"dopant": "C", "codopant": "Ag", "share": 25}, "added_cations_1e14_per_cm2": {"Ag": 1.81, "C": 5.44}, "method": "Learned potentials made this structure. NEP89 quenched the two films, and PET-MAD relaxed them, and then, with every mass set to 25 u, melted the middle of the stack at 5000 K, held it at 3200 K for 4.5 ps, cooled it to 1400 K in 9 ps and then to 100 K, and relaxed it. r²SCAN at 500 eV (PAW, Γ point, dipole correction) then relaxed it for up to 12 steps, towards 0.12 eV/Å. Atoms tagged 0 stayed where the potentials put them, and those tagged 2 moved as one body. The undoped stacks' and crystalline oxides' values were calculated beforehand in the DFT code, with the same PAW files. A threshold shift is the vacuum step of a blank, which is the same stack with a layer of HfO₂, less this stack's. In trials with C alone, no chain of bonds joined the silica to the hafnia in 12 of 16 cells. The shift of such a cell is that of two separate faces with the oxide between them, and not of a bonded gate stack. About half of the carbon was free CO₂.", "check_against_measurements": "This method missed its check: for six elements, differences between mean shifts were 0.32 V off, where 0.25 was allowed and predicting no change gives 0.44. That supports a large change's direction, and not its size. The other quantities are unchecked. No measured shift was compared for Ag. No measured shift was compared for C.", "limits": "There is no silicon channel, gate metal or fixed charge, and the layer was put at the interface by hand. The potentials have no explicit long-range electrostatics. PET-MAD's energies favour large dipoles more than r²SCAN's do, so it probably exaggerates differences between layers. The slab's free faces can set its gap. The melt's height is fixed by an assumed volume for each oxide, which the added thickness mostly repeats.", "note": "This is one small glass. Its step scatters from glass to glass by 0.6 to 1.2 V, depending on the layer, so only the mean of many is a prediction. A state's shares are as the DFT code divides it among the atoms, and another division would give other shares.", "zero_of_the_shifts": "The blank only adds HfO₂ to HfO₂, which should shift nothing, yet its vacuum step lies 0.26 ± 0.05 V from that of the stack with no layer, for an unknown cause. So the zero of these shifts is unsure by about that much, and those from the blank were mostly more negative than the measured ones.", "threshold_shift_of_all_cells_V": {"mean": -0.97, "standard_error": 0.121, "cells": 117, "mean_from_the_stack_with_no_layer": -0.696}, "r2SCAN": {"vacuum_step_hafnia_less_silica_eV": -0.16, "slab_gap_eV": 3.241, "highest_filled_state_shares": {"Si": 0.0, "O": 0.41, "Hf": 0.03, "C": 0.0, "Ag": 0.55}, "lowest_empty_state_shares": {"Si": 0.0, "O": 0.41, "Hf": 0.59, "C": 0.0, "Ag": 0.0}, "threshold_shift_V": -1.0, "largest_force_left_eV_per_angstrom": 0.735, "dopants": {"Ag": {"effective_coordination_number": 3.54, "oxygen_bond_angstrom": 2.321, "share_of_its_oxygens_on_Si": 0.11, "share_of_its_oxygens_on_Hf": 0.56}, "C": {"effective_coordination_number": 2.4, "oxygen_bond_angstrom": 1.222, "share_of_its_oxygens_on_Si": 0.0, "share_of_its_oxygens_on_Hf": 0.47}}, "Si_O_Si_bridges": 48, "oxygens_on_one_Si": 0, "O_O_bonds": 0}, "structure_from_the_learned_potentials": {"cell_angstrom": [10.5, 10.5, 30.0], "elements": "Si Si O O Si O Si O Si Si O O O O O O Si O O Si O O Si O O O O O Si O O O O Si O O Si Si O O Si O Si Si O O Si Si O O O O O O Si O O O O O O O Si O O Si O Si Si O O Si O O O O O O Hf O Hf O O O Hf O O O O O O O Hf O O Hf O O O Hf O Hf Hf Hf Hf O Hf O Hf Hf O Hf O O O O O Hf O O Hf Hf O O Hf Hf O O O O O O O O O Hf Hf O O O Hf O Hf Hf O O C C C O O O O O O C O C C O O Ag O Ag O", "tags": "010100001110000111011110010011111110011000011100010101100011100111101110222111122111211111221222111121221221211221212112212121111211122211211112111111111111111111111", "positions_angstrom": [[4.026, 0.804, 6.028], [7.976, 3.734, 11.725], [7.85, 9.579, 5.182], [7.7, 6.67, 9.84], [6.425, 9.243, 5.939], [7.815, 1.216, 8.396], [9.622, 6.257, 5.857], [5.628, 2.714, 8.675], [4.755, 7.798, 10.689], [2.692, 2.603, 10.387], [1.182, 5.492, 11.57], [0.784, 2.546, 5.337], [5.471, 4.987, 5.388], [0.204, 5.222, 5.156], [9.85, 6.064, 7.476], [5.32, 7.62, 9.178], [6.925, 2.108, 9.415], [1.804, 10.082, 9.57], [6.724, 6.075, 7.449], [6.381, 6.412, 8.948], [10.363, 4.399, 9.602], [3.558, 3.918, 10.072], [0.36, 4.151, 11.138], [9.876, 7.841, 5.51], [8.093, 5.905, 5.347], [4.453, 9.37, 10.875], [2.8, 4.302, 5.276], [1.184, 4.244, 7.35], [7.468, 6.791, 11.449], [6.339, 1.13, 10.554], [1.535, 6.296, 9.074], [2.197, 2.076, 8.962], [7.184, 2.562, 12.583], [4.722, 4.03, 8.954], [5.676, 5.128, 9.613], [3.598, 0.368, 7.561], [8.024, 10.09, 8.305], [1.872, 6.636, 10.637], [5.952, 7.374, 11.734], [4.524, 2.376, 5.872], [1.084, 0.961, 5.64], [5.212, 10.276, 5.555], [9.383, 9.387, 5.752], [8.754, 9.466, 11.349], [9.576, 3.75, 12.028], [3.688, 1.531, 11.034], [1.238, 4.073, 5.738], [2.177, 0.593, 8.35], [4.113, 4.438, 7.529], [5.214, 0.486, 12.763], [6.049, 7.687, 5.541], [3.456, 6.856, 10.907], [2.629, 0.649, 5.159], [8.264, 9.51, 9.794], [6.678, 1.064, 12.133], [6.734, 9.429, 7.542], [9.28, 9.691, 7.357], [1.032, 0.646, 7.228], [7.759, 3.29, 10.164], [1.411, 2.926, 11.301], [1.178, 8.017, 11.06], [10.432, 10.447, 5.058], [4.257, 4.004, 5.971], [7.828, 10.443, 12.247], [7.543, 5.28, 12.067], [1.292, 9.613, 11.06], [10.275, 10.057, 11.419], [0.467, 5.274, 8.37], [3.923, 0.12, 11.746], [8.541, 7.931, 11.914], [2.403, 10.143, 12.168], [6.55, 6.152, 5.854], [5.482, 9.802, 24.13], [7.948, 8.383, 22.787], [2.933, 9.926, 24.243], [6.448, 3.077, 20.391], [1.206, 1.405, 18.604], [0.162, 1.11, 22.238], [9.874, 4.891, 20.161], [10.456, 9.953, 24.286], [9.784, 1.379, 23.933], [8.938, 6.009, 15.535], [0.259, 8.281, 22.314], [5.412, 8.191, 22.047], [9.551, 4.716, 23.8], [3.035, 2.911, 14.469], [3.142, 7.984, 19.11], [4.129, 9.589, 17.157], [5.737, 6.558, 19.896], [0.227, 4.841, 22.164], [3.044, 6.583, 24.17], [7.972, 4.531, 22.616], [2.506, 10.248, 18.732], [0.548, 3.042, 24.079], [8.417, 6.408, 24.261], [6.704, 9.987, 22.56], [0.775, 6.837, 17.044], [0.867, 4.589, 18.804], [5.37, 5.09, 22.111], [1.98, 6.371, 18.56], [5.512, 1.327, 22.324], [4.901, 8.386, 20.058], [4.187, 8.265, 23.681], [1.877, 3.038, 22.554], [5.069, 1.376, 20.119], [2.7, 8.292, 22.267], [1.589, 9.989, 22.636], [5.373, 4.13, 15.928], [4.239, 1.079, 23.934], [10.224, 8.484, 16.834], [6.442, 9.96, 20.523], [9.609, 8.058, 23.838], [0.357, 6.468, 24.142], [3.444, 6.372, 16.54], [2.778, 4.83, 22.326], [3.877, 3.038, 20.541], [5.765, 1.769, 24.942], [5.15, 4.639, 20.041], [9.226, 2.982, 20.35], [8.635, 2.988, 24.642], [6.913, 6.357, 22.743], [10.358, 1.252, 20.08], [8.023, 0.898, 23.212], [8.96, 1.263, 18.522], [4.307, 4.966, 23.835], [9.878, 8.208, 20.421], [7.316, 3.256, 16.702], [6.433, 1.201, 18.618], [5.886, 4.062, 18.14], [3.463, 3.043, 24.004], [2.514, 3.363, 16.679], [3.909, 10.178, 20.309], [8.808, 6.642, 20.996], [5.536, 6.795, 24.117], [2.717, 1.174, 22.412], [1.67, 6.493, 22.572], [7.737, 10.186, 18.793], [3.404, 4.986, 18.975], [5.995, 4.322, 24.621], [1.161, 9.94, 20.409], [2.412, 3.078, 19.052], [5.947, 8.861, 18.269], [7.725, 2.96, 18.787], [6.824, 2.836, 23.702], [5.64, 8.245, 16.173], [1.275, 2.793, 20.668], [9.779, 5.234, 15.312], [2.807, 3.138, 15.575], [5.188, 8.92, 17.131], [0.909, 6.744, 20.282], [8.445, 4.88, 18.802], [9.421, 9.209, 15.006], [3.67, 1.486, 18.57], [3.29, 7.343, 14.443], [1.184, 9.55, 17.368], [8.371, 9.843, 15.477], [8.312, 9.684, 16.806], [6.158, 3.824, 16.799], [3.376, 6.869, 15.493], [0.114, 4.478, 15.06], [9.011, 10.078, 20.45], [7.275, 6.593, 17.936], [7.518, 10.46, 14.864], [5.575, 9.251, 14.223], [9.179, 8.24, 18.557]]}, "structure_after_r2SCAN": {"cell_angstrom": [10.5, 10.5, 30.0], "elements": "Si Si O O Si O Si O Si Si O O O O O O Si O O Si O O Si O O O O O Si O O O O Si O O Si Si O O Si O Si Si O O Si Si O O O O O O Si O O O O O O O Si O O Si O Si Si O O Si O O O O O O Hf O Hf O O O Hf O O O O O O O Hf O O Hf O O O Hf O Hf Hf Hf Hf O Hf O Hf Hf O Hf O O O O O Hf O O Hf Hf O O Hf Hf O O O O O O O O O Hf Hf O O O Hf O Hf Hf O O C C C O O O O O O C O C C O O Ag O Ag O", "tags": "010100001110000111011110010011111110011000011100010101100011100111101110222111122111211111221222111121221221211221212112212121111211122211211112111111111111111111111", "positions_angstrom": [[4.026, 0.804, 6.028], [7.992, 3.723, 11.73], [7.85, 9.579, 5.182], [7.72, 6.654, 9.831], [6.425, 9.243, 5.939], [7.815, 1.216, 8.396], [9.622, 6.257, 5.857], [5.628, 2.714, 8.675], [4.772, 7.79, 10.692], [2.701, 2.592, 10.375], [1.193, 5.485, 11.554], [0.784, 2.546, 5.337], [5.471, 4.987, 5.388], [0.204, 5.222, 5.156], [9.85, 6.064, 7.476], [5.335, 7.627, 9.174], [6.921, 2.1, 9.426], [1.8, 10.09, 9.573], [6.724, 6.075, 7.449], [6.391, 6.414, 8.952], [10.37, 4.391, 9.596], [3.567, 3.907, 10.072], [0.374, 4.142, 11.13], [9.876, 7.841, 5.51], [8.093, 5.905, 5.347], [4.482, 9.362, 10.908], [2.8, 4.302, 5.276], [1.184, 4.244, 7.35], [7.483, 6.779, 11.443], [6.36, 1.118, 10.577], [1.534, 6.297, 9.068], [2.2, 2.081, 8.946], [7.193, 2.56, 12.594], [4.727, 4.032, 8.954], [5.678, 5.132, 9.608], [3.598, 0.368, 7.561], [8.024, 10.09, 8.305], [1.879, 6.638, 10.632], [5.963, 7.327, 11.704], [4.524, 2.376, 5.872], [1.084, 0.961, 5.64], [5.212, 10.276, 5.555], [9.383, 9.387, 5.752], [8.74, 9.471, 11.366], [9.594, 3.724, 12.016], [3.689, 1.501, 10.999], [1.238, 4.073, 5.738], [2.177, 0.593, 8.35], [4.113, 4.438, 7.529], [5.194, 0.539, 12.788], [6.049, 7.687, 5.541], [3.463, 6.858, 10.885], [2.629, 0.649, 5.159], [8.252, 9.532, 9.807], [6.676, 1.058, 12.164], [6.734, 9.429, 7.542], [9.28, 9.691, 7.357], [1.032, 0.646, 7.228], [7.759, 3.28, 10.171], [1.425, 2.915, 11.291], [1.187, 8.02, 11.052], [10.432, 10.447, 5.058], [4.257, 4.004, 5.971], [7.822, 10.43, 12.305], [7.575, 5.272, 12.064], [1.291, 9.615, 11.066], [10.268, 10.05, 11.429], [0.467, 5.274, 8.37], [3.933, 0.114, 11.756], [8.548, 7.93, 11.905], [2.406, 10.146, 12.168], [6.55, 6.152, 5.854], [4.512, 9.955, 24.789], [6.978, 8.536, 23.447], [1.962, 10.078, 24.902], [5.551, 3.227, 21.024], [0.325, 1.554, 19.273], [-0.815, 1.297, 22.89], [9.052, 4.978, 20.791], [9.485, 10.106, 24.946], [8.814, 1.532, 24.593], [7.99, 6.501, 16.543], [-0.739, 8.418, 22.942], [4.442, 8.382, 22.709], [8.581, 4.869, 24.46], [2.437, 2.615, 15.299], [2.292, 8.117, 19.819], [3.02, 9.854, 17.903], [4.897, 6.711, 20.691], [-0.732, 4.994, 22.827], [2.073, 6.736, 24.83], [7.002, 4.684, 23.276], [1.601, 10.396, 19.484], [-0.423, 3.195, 24.739], [7.447, 6.562, 24.92], [5.733, 10.14, 23.22], [-0.011, 6.938, 17.625], [0.032, 4.754, 19.408], [4.416, 5.209, 22.782], [1.152, 6.529, 19.183], [4.542, 1.48, 22.984], [4.047, 8.556, 20.694], [3.217, 8.418, 24.341], [0.907, 3.191, 23.214], [4.188, 1.534, 20.767], [1.73, 8.445, 22.927], [0.618, 10.142, 23.296], [4.444, 4.313, 16.602], [3.269, 1.232, 24.593], [9.286, 8.498, 17.52], [5.574, 10.098, 21.14], [8.639, 8.211, 24.498], [-0.613, 6.621, 24.802], [2.774, 6.7, 17.274], [1.807, 4.983, 22.986], [2.975, 3.203, 21.222], [4.794, 1.922, 25.601], [4.252, 4.782, 20.724], [8.297, 3.092, 20.99], [7.664, 3.141, 25.302], [5.943, 6.51, 23.403], [9.439, 1.382, 20.718], [7.052, 1.052, 23.872], [8.069, 1.403, 19.116], [3.336, 5.119, 24.495], [9.023, 8.317, 20.982], [6.398, 3.42, 17.321], [5.542, 1.343, 19.245], [5.021, 4.256, 18.796], [2.493, 3.196, 24.664], [1.678, 3.483, 17.32], [3.032, 10.327, 20.99], [7.975, 6.762, 21.557], [4.565, 6.948, 24.777], [1.747, 1.327, 23.072], [0.7, 6.646, 23.232], [6.863, 10.324, 19.348], [2.552, 5.141, 19.62], [5.025, 4.474, 25.281], [0.282, 10.134, 21.159], [1.525, 3.241, 19.729], [4.939, 9.078, 18.799], [6.843, 3.094, 19.416], [5.854, 2.989, 24.362], [4.617, 8.987, 16.603], [0.315, 3.015, 21.302], [8.571, 5.468, 16.512], [2.098, 3.052, 16.315], [4.154, 9.33, 17.712], [0.052, 6.886, 20.89], [7.669, 4.962, 19.376], [8.914, 9.457, 15.709], [2.788, 1.659, 19.265], [2.618, 7.238, 15.02], [0.082, 9.51, 18.444], [7.824, 10.12, 16.021], [7.445, 9.874, 17.284], [5.253, 4.006, 17.456], [2.698, 6.982, 16.144], [-1.367, 4.465, 16.42], [8.151, 10.186, 20.987], [6.347, 6.726, 18.868], [7.204, 10.847, 15.246], [4.955, 10.405, 15.012], [8.098, 8.319, 19.156]]}, "run_times": ["melt and quench of 2 cells with the learned potential PET-MAD, 64 runs (165 atoms): 2,186 to 5,695 s each on 4 vCPUs (AMD EPYC, Intel Xeon).", "r²SCAN relaxation, 126 runs (165 atoms): 220 to 1,682 s each on 16 vCPUs (AMD EPYC, Intel Xeon).", "HSE06 single point, 4 runs (165 atoms): 579 to 944 s each on 16 vCPUs (AMD EPYC, Intel Xeon)."]}